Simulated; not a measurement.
{"material": "amorphous LaAlO₃", "defect": "As in place of O", "method": "These results are calculated by density functional theory, in the hybrid HSE06 unless a key names another functional. The film is modelled by 6 periodic cells, with no surface, which were chosen from 8 for a low energy and a wide gap. First the learned potential PET-MAD-S 1.6 quenched them from the melt at about 60 K/ps, with springs to keep hot anions from pairing. r²SCAN then aged each by keeping whichever of over 100 local disturbances lowered it, and r²SCAN+rVV10 relaxed it to zero stress. Plain r²SCAN then relaxed its atoms once more. Each site is a random O atom of a cell. The film only relaxes about the defect, and isn't melted or annealed with it, so an impurity that was there during growth may be bonded otherwise. Our plane-wave PAW DFT code relaxed each charge at fixed volume and spin, first in r²SCAN (500 eV) from distorted starts and from the neighbouring charges' structures, and then in HSE06 (450 eV) from the best of those, at the k-point (¼, ¼, ¼), with Γ too for the band edges. Spin–orbit coupling and zero-point motion are left out. Charged cells have Kumagai and Oba's correction, and vertical levels that of Gake et al., both in our own code, with the film's dielectric constants from perturbation theory in r²SCAN, at Γ in one to three of its cells.", "known_error": "In our tests, mostly on vacancies, H and main-group guests in oxides and nitrides, a site's thermodynamic level in HSE06 moved by 0.05 eV in VASP at the same structures (root mean square), by 0.2 in a cell four times as large, and by 0.2 with 60% more starts, which moved a mean of six sites by 0.1. Most hardly moved, and a few by 1 eV or more. Those starts moved HSE06's vertical levels by 0.4 eV, and formation energies in both HSE06 and r²SCAN by 0.2, apart from two sites in Si₃N₄. Where we compared them, HSE06's gaps of such cells lay from about 1.5 eV under measured ones (SiO₂ and AlN) to about 1 over (Nb₂O₅), so whether a level near an edge is in a real film's gap isn't settled.", "check_against_measurements": "In HSE06, eleven vertical levels in amorphous oxides were 0.9 eV from measured absorption, photoemission and detrapping energies (root mean square), which misses our bar of 0.6, though an absorption also has the attraction that these leave out. The error in a change was 1.2 eV, against 2.1 for predicting none. HSE06's thermodynamic levels in two silicate glasses failed against redox potentials in melts: under 80% of pairs were in order, and changes were worse than predicting none. A melt compensates each charge and these cells don't, and the errors follow the defect's charge, by about 1 eV for each unit.", "definitions": "A level is the Fermi level at which two relaxed charges are equal in energy, whatever barrier lies between them. A vertical level keeps the atoms of its first charge, and has no attraction between electron and hole. Each method's edges are its own highest filled and lowest empty levels of the same cell with nothing added. They can be tail states, and they and the film's own traps can lie on the miscoordinated atoms that a fast quench leaves. U is the level at which a charge gains an electron less that at which it loses one. It is given only at sites where every carrier is on or beside the defect, so its mean needn't be the difference of the mean levels. A carrier counts as spread if under about half of it lies in a sphere of 15 atoms' volume. So small a cell can't hold a shallow, hydrogen-like state. A state with no unpaired electron is spin-restricted. Each method has its own state of each charge, which is the lowest that it found, except that one with a spread carrier has to be 0.7 eV lower to count, and one with a carrier trapped elsewhere 0.5 eV. Charges that weren't tried can be lower, as the film itself can trap further carriers. A bond is any contact within 0.45 Å of the covalent radii's sum that no third atom bridges at over 80°. Formation energies have the Fermi level at the method's own valence edge, and exchange atoms with black As and O₂ molecules. They leave out what the glass itself gained, where undoing the defect shows a gain. An atom's spin or share is that in its Voronoi cell.", "charges_tried": ["+1", "0", "−1"], "site": "3 of 6", "place_angstrom": [4.38, 2.38, 4.61], "bonds_of_the_O_that_was_there_in_r2scan": "Al at 1.71, La at 2.41, La at 2.53, La at 2.64 Å", "the_host_cells_atoms_by_number_of_bonds_in_r2scan": {"Al": {"4": 19, "5": 2}, "La": {"6": 5, "7": 14, "8": 1, "9": 1}, "O": {"3": 23, "4": 38, "5": 2}}, "structure_before_relaxing_made_from_the_r2scan_host": {"lattice_angstrom": [[11.332, 0.289, -0.009], [0.288, 11.696, -0.043], [-0.014, -0.048, 11.391]], "positions_angstrom": {"Al1": [4.22, 6.89, 7.41], "Al2": [6.36, 9.76, 7.39], "Al3": [9.14, 10.61, 2.64], "Al4": [6.61, 5.69, 11.42], "Al5": [6.02, 2.15, 4.17], "Al6": [5.39, 3.03, 1.18], "Al7": [9.27, 9.07, 5.25], "Al8": [6.73, 0.78, 8.24], "Al9": [10.69, 9.24, 0.41], "Al10": [2.46, 10.74, 2.76], "Al11": [7.41, 11.11, 5.25], "Al12": [1.83, 2.21, 9.28], "Al13": [9.64, 5.77, 4.71], "Al14": [2.27, 3.76, 0.57], "Al15": [2.52, 9.67, 0.08], "Al16": [8.37, 2.14, 6.21], "Al17": [7.69, 10.4, 10.29], "Al18": [0.33, 8.42, 3.4], "Al19": [1.83, 5.72, 2.81], "Al20": [10.42, 1.6, 8.35], "Al21": [4.08, 7.48, 1.73], "La22": [7.16, 7.53, 2.71], "La23": [0.74, 7.24, 6.71], "La24": [10.28, 5.28, 1.05], "La25": [4.07, 8.84, 4.82], "La26": [1.41, 10.44, 8.62], "La27": [11.18, 1.09, 0.65], "La28": [5.16, 8.24, 10.09], "La29": [1.58, 6.44, 10.12], "La30": [5.7, 11.02, 2.06], "La31": [7.32, 6.85, 6.57], "La32": [8.86, 7.44, 9.9], "La33": [4.57, 4.0, 8.62], "La34": [3.71, 0.55, 6.22], "La35": [1.33, 3.65, 6.16], "La36": [4.19, 0.34, 10.24], "La37": [10.05, 4.83, 7.87], "La38": [11.36, 0.13, 5.2], "La39": [4.44, 5.01, 4.81], "La40": [2.5, 2.06, 3.14], "La41": [8.19, 2.7, 10.36], "La42": [8.75, 2.63, 3.09], "O43": [0.9, 5.41, 8.15], "O44": [11.14, 5.66, 5.6], "O45": [5.4, 5.62, 7.05], "O46": [6.68, 6.4, 9.81], "O47": [0.99, 8.23, 8.74], "O48": [1.59, 5.32, 1.06], "O49": [2.4, 3.65, 10.2], "O50": [7.17, 2.9, 5.22], "O51": [5.68, 11.31, 8.11], "O52": [2.44, 10.52, 6.48], "O53": [1.12, 2.66, 1.25], "O54": [5.78, 10.42, 5.69], "O55": [2.11, 4.34, 3.9], "O56": [7.66, 9.73, 2.36], "O57": [1.89, 9.23, 3.41], "O58": [7.91, 9.44, 6.34], "O59": [3.21, 10.84, 1.17], "O60": [9.77, 1.91, 5.15], "O61": [5.22, 8.37, 7.45], "O62": [3.37, 9.92, 9.95], "O63": [4.96, 8.77, 2.56], "O64": [3.75, 3.53, 1.46], "O65": [8.91, 7.47, 4.58], "O66": [0.89, 0.22, 2.89], "O67": [9.0, 2.55, 7.82], "O68": [10.5, 9.46, 2.22], "O69": [1.67, 1.52, 5.32], "O70": [3.71, 6.55, 9.04], "O71": [6.22, 3.98, 11.37], "O72": [3.38, 6.54, 3.02], "O73": [3.4, 4.09, 6.66], "O74": [10.83, 7.5, 11.33], "O75": [9.23, 0.47, 2.06], "O76": [9.17, 9.74, -0.37], "O77": [10.13, 1.41, 10.04], "O78": [1.7, 0.75, 10.23], "O79": [11.07, 11.86, 7.42], "O80": [11.04, 9.12, 5.07], "O81": [8.59, 5.1, 5.97], "O82": [5.89, 6.99, 4.61], "O83": [8.08, 6.33, 0.85], "O84": [9.42, 4.93, 10.08], "O85": [7.49, 0.6, 6.64], "O86": [9.46, 3.07, 0.93], "O87": [0.76, 9.86, 11.37], "O88": [0.43, 2.48, 8.23], "O89": [7.25, 9.23, 8.97], "O90": [6.58, 0.5, 3.95], "O91": [6.18, 2.37, 8.69], "O92": [3.1, 7.04, 6.08], "O93": [3.8, 11.29, 3.76], "O94": [7.56, 0.32, 9.71], "O95": [3.06, 8.03, 0.41], "O96": [5.42, 6.73, 0.87], "O97": [9.02, 10.65, 4.44], "O98": [5.25, 1.35, 0.69], "O99": [0.45, 6.73, 3.13], "O100": [9.46, 4.92, 3.2], "O101": [3.29, 1.79, 8.36], "O102": [9.52, 7.13, 7.76], "O103": [6.15, 10.3, -0.23], "O104": [6.32, 3.06, 2.68], "As105": [4.38, 2.38, 4.61]}}, "gap_in_hse06_ev": 5.32, "gap_in_r2scan_ev": 4.25, "levels": [{"charges": "+1/0", "above_valence_edge_in_hse06_ev": 3.17, "below_conduction_edge_in_hse06_ev": 2.16, "above_valence_edge_in_r2scan_ev": 2.29}, {"charges": "0/−1", "above_valence_edge_in_hse06_ev": 2.74, "below_conduction_edge_in_hse06_ev": 2.58, "above_valence_edge_in_r2scan_ev": 2.01}, {"charges": "+1/−1", "above_valence_edge_in_hse06_ev": 2.96, "below_conduction_edge_in_hse06_ev": 2.37, "above_valence_edge_in_r2scan_ev": 2.15}], "vertical_levels": [{"from_charge": "+1", "to_charge": "0", "above_valence_edge_in_hse06_ev": 5.49, "below_conduction_edge_in_hse06_ev": -0.17, "notes_on_hse06": ["Here it lies within the conduction band."]}, {"from_charge": "0", "to_charge": "+1", "above_valence_edge_in_hse06_ev": 0.96, "below_conduction_edge_in_hse06_ev": 4.36}, {"from_charge": "0", "to_charge": "−1", "above_valence_edge_in_hse06_ev": 3.71, "below_conduction_edge_in_hse06_ev": 1.62}, {"from_charge": "−1", "to_charge": "0", "above_valence_edge_in_hse06_ev": 1.77, "below_conduction_edge_in_hse06_ev": 3.55}], "u_by_charge_in_hse06_ev": {"0": -0.42}, "states_in_hse06": [{"charge": "+1", "unpaired_electrons": 0, "carriers": "on or beside the defect", "lowest_of_the_charges_tried_at_fermi_levels": "below 2.96 eV", "formation_energy_in_r2scan_ev": 1.89, "correction_included_in_hse06_ev": 0.24, "bonds_of_the_added_As": "O at 1.90, La at 3.01, La at 3.04, La at 3.06, La at 3.21 Å", "new_bonds_between_anions": ["O46–As105 at 1.90 Å"], "other_minima": [{"uncorrected_energy_over_this_in_hse06_ev": 0.28, "unpaired_electrons": 0}], "unpaired_electrons_tried_in_either_method": [0, 2], "starts": {"HSE06": 2, "r²SCAN": 22}, "largest_force_ev_per_angstrom": 0.041, "relaxed_positions_of_atoms_that_moved_over_0.15_angstrom": {"Al1": [4.09, 6.72, 7.28], "Al2": [6.27, 9.58, 7.33], "Al3": [9.16, 10.73, 2.81], "Al4": [6.71, 5.66, 11.67], "Al5": [5.95, 2.11, 4.32], "Al7": [9.36, 8.93, 5.5], "Al8": [6.58, 0.58, 8.26], "Al12": [1.86, 2.35, 9.08], "Al13": [9.94, 5.81, 4.61], "La22": [7.29, 7.72, 2.68], "La27": [11.0, 1.15, 0.76], "La29": [1.47, 6.34, 10.06], "La31": [7.39, 6.75, 6.28], "La32": [9.44, 7.75, 9.42], "La33": [4.64, 4.0, 8.8], "La35": [1.92, 3.9, 6.2], "La37": [10.27, 4.74, 7.73], "La39": [4.68, 4.94, 4.18], "La41": [7.97, 2.43, 10.44], "La42": [8.72, 2.84, 3.19], "O43": [1.33, 5.38, 7.92], "O44": [11.35, 5.6, 5.65], "O45": [4.43, 5.09, 6.62], "O46": [7.07, 6.48, 10.14], "O47": [0.57, 8.14, 8.81], "O51": [5.55, 11.08, 8.14], "O54": [5.6, 10.38, 5.7], "O55": [2.27, 4.44, 3.89], "O56": [7.69, 9.93, 2.32], "O58": [7.7, 9.34, 6.2], "O60": [9.62, 1.84, 5.16], "O61": [5.32, 8.04, 7.34], "O65": [9.04, 7.46, 4.41], "O68": [10.51, 9.62, 2.25], "O69": [1.59, 1.68, 5.36], "O70": [3.84, 6.44, 9.01], "O73": [4.3, 2.44, 4.78], "O74": [10.85, 7.62, 11.49], "O75": [9.24, 0.62, 2.27], "O78": [2.0, 0.74, 9.72], "O81": [8.81, 5.11, 5.81], "O82": [5.99, 6.79, 4.42], "O83": [8.08, 6.04, 1.29], "O84": [10.57, 5.67, 9.83], "O85": [7.35, 0.53, 6.68], "O86": [9.31, 3.12, 0.86], "O91": [5.81, 2.01, 8.9], "O92": [2.99, 7.31, 6.08], "O94": [7.52, 0.18, 9.67], "O97": [9.0, 10.59, 4.59], "O98": [5.43, 1.35, 0.68], "O100": [9.95, 4.78, 3.2], "O101": [3.1, 2.49, 7.82], "O102": [9.66, 7.83, 7.01], "O104": [6.16, 3.13, 2.84], "As105": [7.47, 5.16, 8.84]}}, {"charge": "0", "unpaired_electrons": 1, "carriers": "on or beside the defect", "formation_energy_in_r2scan_ev": 4.18, "bonds_of_the_added_As": "La at 3.04, La at 3.11, La at 3.15, La at 3.21, La at 3.28, La at 3.53 Å", "atoms_with_most_spin": [{"atom": "As105", "spin": 0.7}], "unpaired_electrons_tried_in_either_method": [1], "starts": {"HSE06": 1, "r²SCAN": 28}, "largest_force_ev_per_angstrom": 0.044, "relaxed_positions_of_atoms_that_moved_over_0.15_angstrom": {"Al1": [4.18, 6.77, 7.28], "Al3": [9.16, 10.72, 2.84], "Al4": [6.52, 5.48, 12.12], "Al5": [5.95, 2.0, 4.35], "Al6": [5.34, 2.88, 1.26], "Al7": [9.39, 8.94, 5.55], "Al8": [6.64, 0.66, 8.28], "Al9": [10.71, 9.41, 0.5], "Al11": [7.37, 10.98, 5.35], "Al12": [1.92, 2.44, 9.01], "Al13": [9.8, 5.84, 4.66], "Al21": [4.14, 7.49, 1.56], "La22": [7.33, 7.61, 2.73], "La23": [0.81, 7.32, 6.57], "La24": [10.25, 5.52, 0.91], "La25": [4.12, 8.79, 4.68], "La27": [11.0, 1.17, 0.79], "La31": [7.31, 6.79, 6.44], "La32": [9.57, 7.91, 9.42], "La33": [4.75, 4.1, 8.83], "La35": [1.85, 3.88, 6.13], "La37": [10.21, 4.82, 7.76], "La39": [4.87, 5.01, 4.11], "La41": [8.05, 2.57, 10.37], "La42": [8.64, 2.89, 3.15], "O43": [1.29, 5.38, 7.87], "O45": [4.98, 5.29, 6.77], "O46": [5.28, 6.7, 11.82], "O47": [0.62, 8.16, 8.77], "O51": [5.61, 11.18, 8.17], "O52": [2.31, 10.59, 6.51], "O53": [1.2, 2.51, 1.19], "O54": [5.63, 10.38, 5.76], "O55": [2.29, 4.42, 3.86], "O56": [7.73, 9.88, 2.34], "O58": [7.75, 9.39, 6.3], "O61": [5.29, 8.17, 7.44], "O63": [5.05, 8.73, 2.43], "O68": [10.55, 9.64, 2.28], "O69": [1.6, 1.67, 5.33], "O71": [6.18, 3.85, 11.49], "O72": [3.45, 6.56, 2.85], "O73": [4.32, 2.41, 4.82], "O74": [10.94, 7.72, 11.47], "O75": [9.23, 0.62, 2.29], "O78": [2.04, 0.8, 9.58], "O81": [8.71, 5.16, 5.89], "O82": [5.9, 7.13, 4.64], "O83": [8.08, 6.39, 0.67], "O84": [10.6, 5.72, 9.85], "O86": [9.32, 3.2, 0.86], "O87": [0.76, 10.06, 11.37], "O88": [0.38, 2.64, 8.15], "O90": [6.48, 0.36, 4.1], "O91": [5.94, 2.14, 8.86], "O92": [3.07, 7.17, 6.0], "O96": [6.34, 5.44, 2.48], "O97": [9.04, 10.58, 4.63], "O100": [9.64, 5.0, 3.15], "O101": [3.17, 2.64, 7.77], "O102": [9.72, 7.84, 7.04], "O104": [6.18, 2.75, 2.78], "As105": [7.46, 5.58, 9.22]}}, {"charge": "−1", "unpaired_electrons": 0, "lowest_of_the_charges_tried_at_fermi_levels": "above 2.96 eV", "formation_energy_in_r2scan_ev": 6.19, "correction_included_in_hse06_ev": -0.04, "bonds_of_the_added_As": "La at 2.98, La at 3.02, La at 3.11, La at 3.23, La at 3.27, La at 3.44 Å", "unpaired_electrons_tried_in_either_method": [0], "starts": {"HSE06": 1, "r²SCAN": 12}, "largest_force_ev_per_angstrom": 0.032, "relaxed_positions_of_atoms_that_moved_over_0.15_angstrom": {"Al1": [4.1, 6.77, 7.25], "Al2": [6.28, 9.64, 7.36], "Al3": [9.15, 10.73, 2.84], "Al4": [6.63, 5.52, 12.0], "Al5": [5.93, 1.99, 4.35], "Al6": [5.34, 2.9, 1.25], "Al7": [9.38, 8.93, 5.54], "Al8": [6.63, 0.65, 8.28], "Al9": [10.7, 9.41, 0.49], "Al11": [7.36, 10.98, 5.34], "Al12": [1.89, 2.42, 9.04], "Al13": [9.85, 5.82, 4.65], "Al21": [4.17, 7.5, 1.54], "La22": [7.33, 7.6, 2.74], "La24": [10.27, 5.5, 0.92], "La25": [4.13, 8.79, 4.67], "La27": [10.98, 1.2, 0.78], "La28": [5.21, 8.14, 9.95], "La31": [7.34, 6.76, 6.45], "La32": [9.49, 7.82, 9.48], "La33": [4.75, 4.11, 8.8], "La35": [1.98, 3.95, 6.17], "La37": [10.2, 4.81, 7.75], "La38": [11.29, 0.27, 5.24], "La39": [4.89, 4.98, 4.01], "La41": [8.02, 2.63, 10.33], "La42": [8.63, 2.9, 3.14], "O43": [1.31, 5.4, 7.88], "O44": [11.29, 5.58, 5.64], "O45": [4.58, 5.17, 6.67], "O46": [5.34, 6.75, 11.81], "O47": [0.6, 8.17, 8.79], "O51": [5.59, 11.16, 8.16], "O52": [2.25, 10.67, 6.55], "O54": [5.62, 10.37, 5.75], "O55": [2.3, 4.44, 3.86], "O56": [7.72, 9.9, 2.33], "O58": [7.74, 9.38, 6.28], "O61": [5.29, 8.13, 7.4], "O63": [5.06, 8.74, 2.43], "O68": [10.54, 9.65, 2.28], "O69": [1.6, 1.71, 5.34], "O71": [6.2, 3.84, 11.5], "O72": [3.47, 6.57, 2.83], "O73": [4.31, 2.39, 4.82], "O74": [10.95, 7.72, 11.48], "O75": [9.23, 0.63, 2.29], "O78": [1.98, 0.8, 9.68], "O81": [8.73, 5.13, 5.85], "O83": [8.18, 6.49, 0.81], "O84": [10.63, 5.69, 9.86], "O86": [9.31, 3.21, 0.86], "O87": [0.76, 10.06, 11.37], "O88": [0.36, 2.64, 8.18], "O90": [6.47, 0.36, 4.1], "O91": [5.9, 2.12, 8.86], "O92": [2.99, 7.33, 6.04], "O96": [6.37, 5.44, 2.4], "O97": [9.03, 10.58, 4.62], "O100": [9.72, 4.94, 3.16], "O101": [3.15, 2.54, 7.8], "O102": [9.68, 7.83, 7.05], "O104": [6.15, 2.76, 2.79], "As105": [7.37, 5.57, 9.19]}}]}